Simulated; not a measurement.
{"material": "amorphous SiO₂/largely crystalline HfO₂ with an oxide layer of 75% P and 25% Li", "family": "dipole layers between amorphous silica and largely crystalline hafnia", "design": {"dopant": "Li", "codopant": "P", "share": 75}, "added_cations_1e14_per_cm2": {"Li": 1.81, "P": 5.44}, "method": "Learned potentials made this structure. NEP89 quenched the two films, and PET-MAD relaxed them, and then, with every mass set to 25 u, melted the middle of the stack at 5000 K, held it at 3200 K for 4.5 ps, cooled it to 1400 K in 9 ps and then to 100 K, and relaxed it. r²SCAN at 500 eV (PAW, Γ point, dipole correction) then relaxed it for up to 12 steps, towards 0.12 eV/Å. Atoms tagged 0 stayed where the potentials put them, and those tagged 2 moved as one body. The undoped stacks' and crystalline oxides' values were calculated beforehand in the DFT code, with the same PAW files. A threshold shift is the vacuum step of a blank, which is the same stack with a layer of HfO₂, less this stack's. In trials with P alone, no chain of bonds joined the silica to the hafnia in 3 of 16 cells. The shift of such a cell is that of two separate faces with the oxide between them, and not of a bonded gate stack.", "check_against_measurements": "This method missed its check: for six elements, differences between mean shifts were 0.32 V off, where 0.25 was allowed and predicting no change gives 0.44. That supports a large change's direction, and not its size. The other quantities are unchecked. No measured shift was compared for Li. No measured shift was compared for P.", "limits": "There is no silicon channel, gate metal or fixed charge, and the layer was put at the interface by hand. The potentials have no explicit long-range electrostatics. PET-MAD's energies favour large dipoles more than r²SCAN's do, so it probably exaggerates differences between layers. The slab's free faces can set its gap. The melt's height is fixed by an assumed volume for each oxide, which the added thickness mostly repeats.", "note": "This is one small glass. Its step scatters from glass to glass by 0.6 to 1.2 V, depending on the layer, so only the mean of many is a prediction. A state's shares are as the DFT code divides it among the atoms, and another division would give other shares.", "zero_of_the_shifts": "The blank only adds HfO₂ to HfO₂, which should shift nothing, yet its vacuum step lies 0.26 ± 0.05 V from that of the stack with no layer, for an unknown cause. So the zero of these shifts is unsure by about that much, and those from the blank were mostly more negative than the measured ones.", "threshold_shift_of_all_cells_V": {"mean": -0.681, "standard_error": 0.123, "cells": 127, "mean_from_the_stack_with_no_layer": -0.417}, "r2SCAN": {"vacuum_step_hafnia_less_silica_eV": 0.222, "slab_gap_eV": 3.916, "highest_filled_state_shares": {"O": 0.96, "Si": 0.0, "Hf": 0.04, "P": 0.0, "Li": 0.0}, "lowest_empty_state_shares": {"O": 0.69, "Si": 0.29, "Hf": 0.01, "P": 0.01, "Li": 0.0}, "threshold_shift_V": -1.912, "largest_force_left_eV_per_angstrom": 0.107, "dopants": {"Li": {"effective_coordination_number": 3.05, "oxygen_bond_angstrom": 1.938, "share_of_its_oxygens_on_Si": 0.0, "share_of_its_oxygens_on_Hf": 0.5}, "P": {"effective_coordination_number": 3.92, "oxygen_bond_angstrom": 1.538, "share_of_its_oxygens_on_Si": 0.21, "share_of_its_oxygens_on_Hf": 0.62}}, "Si_O_Si_bridges": 45, "oxygens_on_one_Si": 6, "O_O_bonds": 0}, "structure_from_the_learned_potentials": {"cell_angstrom": [10.5, 10.5, 30.0], "elements": "O O O O O O O O O Si O O Si Si O Si Si Si O O O O O O O Si O O O O O Si O O O O O O O O O O Si Si Si O Si O O O Si O O O Si Si O O Si Si Si O Si O Si Si O O Si O Si Si O Hf O O O O O O O Hf Hf O O O Hf Hf O Hf O O O Hf Hf O Hf O O O Hf O O O O O O Hf O O O O Hf O O Hf O Hf Hf O O O O Hf O Hf O O O O O Hf O Hf Hf O Hf Hf O Hf O Hf O O P O P O P P O O O O O P O Li O P O O O O O O O Li", "tags": "100100010010101110101101110110001101111000110010000000101110111110110000222121121221112121122211111112121211212221111122122112111222221221222122111111111111111111111111", "positions_angstrom": [[2.037, 1.661, 10.66], [7.977, 2.748, 7.045], [0.426, 9.484, 7.627], [3.214, 8.137, 12.366], [2.584, 2.646, 5.917], [4.185, 0.449, 6.378], [9.515, 9.741, 5.44], [1.599, 5.756, 10.066], [2.039, 4.202, 7.944], [7.746, 1.691, 8.24], [10.322, 10.058, 12.401], [6.371, 1.012, 7.783], [2.79, 0.823, 9.509], [0.568, 9.525, 6.001], [5.788, 4.23, 12.934], [5.29, 4.996, 9.808], [1.141, 5.553, 11.596], [9.56, 9.828, 8.415], [6.373, 1.989, 12.025], [1.297, 8.131, 5.503], [8.557, 6.04, 10.33], [4.429, 0.99, 9.647], [8.597, 4.931, 5.803], [8.439, 8.221, 11.778], [7.64, 2.274, 9.756], [2.476, 1.644, 12.226], [0.085, 3.268, 6.415], [7.71, 6.01, 12.824], [5.743, 6.051, 10.971], [8.351, 9.051, 7.659], [9.152, 0.88, 8.245], [5.559, 10.349, 7.036], [3.711, 2.622, 12.61], [10.39, 6.472, 12.101], [2.138, 6.81, 7.679], [2.898, 9.678, 9.694], [9.833, 9.41, 9.931], [9.187, 2.359, 11.936], [0.496, 4.033, 11.688], [9.245, 4.48, 8.387], [2.243, 1.184, 8.07], [7.773, 6.522, 7.754], [8.807, 6.673, 11.783], [3.394, 6.809, 13.251], [9.147, 3.828, 6.879], [1.614, 5.299, 5.62], [5.151, 3.069, 12.017], [8.038, 7.598, 5.418], [1.598, 0.23, 5.668], [6.657, 4.666, 9.014], [1.607, 3.85, 6.425], [4.051, 5.562, 8.937], [10.165, 6.702, 6.783], [6.602, 9.758, 5.897], [7.781, 1.748, 11.268], [1.216, 6.734, 6.344], [3.072, 0.203, 12.575], [5.026, 6.604, 13.362], [4.553, 9.831, 9.693], [2.69, 1.112, 6.5], [6.103, 5.76, 12.536], [2.462, 5.675, 12.525], [9.159, 9.585, 11.378], [5.088, 9.452, 11.189], [4.092, 9.466, 12.51], [8.066, 5.465, 8.935], [4.814, 3.637, 10.54], [7.978, 0.165, 11.292], [8.619, 6.443, 6.382], [5.19, 9.317, 8.268], [2.451, 5.576, 8.692], [8.099, 9.102, 6.048], [5.508, 3.963, 22.765], [4.038, 7.463, 24.152], [2.742, 2.216, 24.527], [4.62, 8.492, 20.426], [5.184, 9.213, 24.578], [7.049, 9.214, 20.974], [6.634, 2.38, 20.896], [8.037, 3.964, 22.575], [5.726, 2.909, 16.834], [6.624, 5.713, 23.056], [1.373, 2.216, 23.052], [9.846, 3.669, 13.962], [9.018, 0.625, 19.611], [4.84, 8.498, 16.298], [1.375, 9.215, 23.05], [9.979, 1.824, 18.392], [10.436, 2.213, 24.579], [5.204, 8.863, 18.614], [9.789, 8.534, 17.046], [2.743, 9.218, 24.525], [2.741, 5.719, 24.526], [4.038, 0.463, 24.155], [5.859, 4.112, 20.156], [1.475, 2.334, 20.929], [2.711, 3.69, 20.46], [4.739, 0.488, 15.91], [7.602, 4.433, 16.035], [6.733, 5.734, 20.944], [3.584, 6.51, 16.513], [2.788, 7.465, 22.568], [6.89, 7.864, 18.607], [5.182, 5.712, 24.578], [8.777, 1.328, 16.905], [7.992, 5.716, 24.532], [4.186, 5.281, 20.404], [4.533, 1.531, 17.754], [0.258, 3.966, 22.766], [10.405, 6.171, 17.764], [0.259, 7.465, 22.765], [10.436, 9.215, 24.578], [9.288, 7.464, 24.158], [5.261, 5.377, 16.499], [9.434, 6.704, 20.227], [7.661, 7.375, 20.375], [3.644, 7.369, 18.364], [8.787, 10.018, 16.033], [4.036, 3.962, 24.156], [8.038, 0.465, 22.573], [1.721, 8.462, 20.044], [7.994, 2.216, 24.533], [8.039, 7.464, 22.574], [1.821, 9.284, 18.28], [1.576, 5.548, 20.81], [6.625, 2.215, 23.058], [3.557, 10.224, 18.215], [9.55, 3.573, 19.302], [6.011, 0.337, 18.765], [2.787, 0.465, 22.569], [5.51, 0.465, 22.766], [9.29, 0.463, 24.156], [0.259, 0.465, 22.762], [1.373, 5.716, 23.052], [3.218, 7.155, 20.474], [5.184, 2.214, 24.582], [6.626, 9.214, 23.055], [7.313, 0.57, 20.376], [5.512, 7.464, 22.765], [9.288, 3.964, 24.159], [7.993, 9.217, 24.53], [10.467, 5.253, 19.504], [2.785, 3.965, 22.571], [10.435, 5.715, 24.58], [10.364, 3.048, 12.719], [2.863, 2.488, 17.09], [0.075, 7.216, 16.642], [10.08, 0.537, 14.787], [5.325, 9.683, 15.418], [1.868, 3.64, 17.157], [6.854, 9.739, 15.551], [1.784, 4.151, 18.65], [1.068, 2.066, 12.991], [1.32, 9.232, 14.269], [9.229, 8.907, 14.338], [6.359, 4.32, 16.871], [0.472, 3.152, 16.815], [8.867, 5.378, 14.815], [2.383, 4.854, 16.389], [10.486, 9.745, 13.962], [4.314, 2.798, 19.456], [4.992, 9.469, 13.902], [10.215, 6.606, 15.349], [0.841, 0.416, 18.136], [1.567, 7.724, 16.863], [6.647, 4.55, 18.397], [2.98, 6.977, 14.758], [9.317, 2.87, 15.681]]}, "structure_after_r2SCAN": {"cell_angstrom": [10.5, 10.5, 30.0], "elements": "O O O O O O O O O Si O O Si Si O Si Si Si O O O O O O O Si O O O O O Si O O O O O O O O O O Si Si Si O Si O O O Si O O O Si Si O O Si Si Si O Si O Si Si O O Si O Si Si O Hf O O O O O O O Hf Hf O O O Hf Hf O Hf O O O Hf Hf O Hf O O O Hf O O O O O O Hf O O O O Hf O O Hf O Hf Hf O O O O Hf O Hf O O O O O Hf O Hf Hf O Hf Hf O Hf O Hf O O P O P O P P O O O O O P O Li O P O O O O O O O Li", "tags": "100100010010101110101101110110001101111000110010000000101110111110110000222121121221112121122211111112121211212221111122122112111222221221222122111111111111111111111111", "positions_angstrom": [[1.947, 1.561, 10.639], [7.977, 2.748, 7.045], [0.426, 9.484, 7.627], [3.026, 7.983, 12.364], [2.584, 2.646, 5.917], [4.185, 0.449, 6.378], [9.515, 9.741, 5.44], [1.54, 5.709, 10.034], [2.039, 4.202, 7.944], [7.746, 1.691, 8.24], [10.269, 10.0, 12.415], [6.371, 1.012, 7.783], [2.746, 0.751, 9.505], [0.568, 9.525, 6.001], [5.714, 4.148, 12.898], [5.278, 4.96, 9.807], [1.077, 5.442, 11.559], [9.56, 9.828, 8.415], [6.318, 1.905, 11.992], [1.297, 8.131, 5.503], [8.529, 6.016, 10.344], [4.38, 0.904, 9.711], [8.597, 4.931, 5.803], [8.428, 8.158, 11.8], [7.616, 2.25, 9.755], [2.402, 1.536, 12.204], [0.085, 3.268, 6.415], [7.618, 5.949, 12.82], [5.682, 6.004, 10.985], [8.351, 9.051, 7.659], [9.152, 0.88, 8.245], [5.559, 10.349, 7.036], [3.654, 2.506, 12.541], [10.35, 6.364, 12.108], [2.138, 6.81, 7.679], [2.843, 9.601, 9.607], [9.813, 9.373, 9.925], [9.135, 2.258, 11.908], [0.412, 3.93, 11.645], [9.245, 4.48, 8.387], [2.243, 1.184, 8.07], [7.773, 6.522, 7.754], [8.76, 6.599, 11.828], [3.266, 6.647, 13.241], [9.147, 3.828, 6.879], [1.614, 5.299, 5.62], [5.094, 2.983, 11.976], [8.038, 7.598, 5.418], [1.598, 0.23, 5.668], [6.657, 4.666, 9.014], [1.607, 3.85, 6.425], [4.051, 5.562, 8.937], [10.165, 6.702, 6.783], [6.602, 9.758, 5.897], [7.73, 1.668, 11.251], [1.216, 6.734, 6.344], [2.968, 0.078, 12.509], [4.9, 6.497, 13.373], [4.495, 9.744, 9.698], [2.69, 1.112, 6.5], [6.014, 5.692, 12.55], [2.426, 5.484, 12.447], [9.125, 9.522, 11.373], [4.953, 9.272, 11.191], [3.932, 9.298, 12.509], [8.066, 5.465, 8.935], [4.798, 3.578, 10.496], [7.925, 0.083, 11.245], [8.619, 6.443, 6.382], [5.19, 9.317, 8.268], [2.451, 5.576, 8.692], [8.099, 9.102, 6.048], [4.913, 3.65, 22.792], [3.443, 7.151, 24.18], [2.148, 1.904, 24.555], [4.015, 8.226, 20.5], [4.59, 8.9, 24.605], [6.464, 8.907, 20.975], [6.066, 2.063, 20.932], [7.442, 3.652, 22.602], [5.293, 2.615, 16.897], [6.03, 5.4, 23.083], [0.779, 1.903, 23.08], [9.765, 3.544, 13.945], [8.52, 0.383, 19.694], [4.491, 8.221, 16.308], [0.78, 8.902, 23.078], [9.541, 1.552, 18.513], [9.841, 1.9, 24.606], [4.693, 8.591, 18.723], [9.459, 8.32, 17.082], [2.148, 8.905, 24.552], [2.146, 5.406, 24.554], [3.443, 0.15, 24.182], [5.304, 3.807, 20.211], [0.875, 2.045, 20.906], [2.164, 3.376, 20.497], [4.493, 0.216, 15.96], [7.084, 4.251, 16.105], [6.169, 5.431, 20.981], [3.122, 6.249, 16.527], [2.193, 7.152, 22.595], [6.314, 7.499, 18.662], [4.588, 5.4, 24.605], [8.44, 0.986, 16.954], [7.397, 5.403, 24.559], [3.627, 4.982, 20.45], [4.077, 1.238, 17.797], [-0.337, 3.653, 22.793], [10.009, 5.936, 17.76], [-0.336, 7.153, 22.792], [9.841, 8.902, 24.605], [8.694, 7.152, 24.185], [4.722, 5.057, 16.563], [8.89, 6.424, 20.199], [7.112, 7.058, 20.421], [3.166, 7.086, 18.38], [8.47, 9.776, 15.994], [3.442, 3.65, 24.183], [7.443, 0.152, 22.601], [1.174, 8.124, 19.956], [7.399, 1.904, 24.56], [7.444, 7.151, 22.601], [1.325, 8.997, 18.229], [1.017, 5.245, 20.842], [6.03, 1.902, 23.085], [3.074, 9.926, 18.158], [9.049, 3.335, 19.3], [5.51, 0.054, 18.833], [2.193, 0.152, 22.596], [4.915, 0.152, 22.793], [8.696, 0.151, 24.184], [-0.336, 0.152, 22.789], [0.778, 5.404, 23.079], [2.655, 6.849, 20.494], [4.59, 1.901, 24.61], [6.031, 8.902, 23.082], [6.809, 0.278, 20.452], [4.917, 7.151, 22.792], [8.693, 3.651, 24.187], [7.399, 8.904, 24.558], [9.968, 5.004, 19.5], [2.19, 3.652, 22.598], [9.84, 5.402, 24.608], [10.295, 2.957, 12.697], [2.452, 2.254, 17.082], [-0.337, 6.96, 16.633], [9.579, 0.563, 14.663], [5.03, 9.394, 15.473], [1.434, 3.382, 17.174], [6.576, 9.376, 15.57], [1.324, 3.892, 18.661], [1.004, 1.981, 12.977], [1.223, 9.657, 14.471], [9.287, 8.771, 14.369], [5.865, 4.051, 16.943], [0.05, 2.86, 16.84], [8.528, 4.959, 15.064], [1.898, 4.612, 16.391], [10.345, 9.844, 14.01], [3.777, 2.49, 19.495], [4.755, 9.257, 13.928], [9.719, 6.37, 15.357], [0.42, 0.173, 18.204], [1.167, 7.439, 16.753], [6.116, 4.279, 18.474], [2.721, 6.748, 14.705], [9.403, 2.246, 15.504]]}, "run_times": ["melt and quench of 2 cells with the learned potential PET-MAD, 64 runs (168 atoms): 2,181 to 4,657 s each on 4 vCPUs (AMD EPYC, Intel Xeon).", "r²SCAN relaxation, 128 runs (168 atoms): 106 to 568 s each on 16 vCPUs (AMD EPYC, Intel Xeon).", "HSE06 single point, 4 runs (168 atoms): 390 to 736 s each on 16 vCPUs (AMD EPYC, Intel Xeon)."]}